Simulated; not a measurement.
{"material": "amorphous Ta₀.₉Nb₀.₁O₂.₅ on 4H-SiC", "family": "amorphous insulators on GaN and silicon carbide", "design": {"channel": "4H-SiC", "host": "Ta", "guest": "Nb", "share": 0.1, "nitrogen": 0}, "what": "one periodic stack of amorphous Ta₀.₉Nb₀.₁O₂.₅ and 4H-SiC(0001), with two interfaces", "formula": "Nb3Ta23C120H24O77Si120", "method": "Quenched from the melt with the learned potential PET-MAD, and partly relaxed in r²SCAN with the channel's inner planes held. The barriers use this stack's line-up, HSE06 edges for the channel, and dielectric-dependent PBE0 edges for the vibrating glass. The channel is two mirrored halves, whose backs are capped with hydrogen and face each other across a gap.", "check_against_measurements": {"summary": "Barriers for holes were compared with 18 photoemission values from three groups, mostly of simple oxides on GaN. A change of insulator within one group's values was 0.63 eV off, against 1.03 eV for predicting no change, but among the metal oxides alone it was hardly better than predicting no change. Barriers for electrons failed the same check (1.6 eV off, no better than no change), and oxynitrides, the interface's own dipole and the other properties are unchecked.", "properties": {"barrier for holes": {"bar": "missed, with an error in a change of 0.63 eV, where 0.5 was allowed and predicting no change gives 1.03", "least_change_taken_as_resolved": "0.65 eV"}}, "failed": {"barrier for electrons": "an error in a change of 1.63 eV, against a bar of 0.50 and 1.60 for predicting no change"}}, "known_limit": "Against 12 measured cases on GaN and SiC, ten of this method's conduction edges were within about 0.8 eV, as often high as low. MgO's was about 3 eV too low, and that of an oxide of Al and Ti 1.5 eV too high. So a change in the barrier for electrons between insulators was no better than predicting none.", "caveats": ["By our own rule, a cell is partly crystallised if its cations' strongest Bragg peak is over half a perfect crystal's. Glassy ones have 0.15 to 0.4 of it, and some lie between.", "The hybrid's gaps of these glasses can miss those of real films by about 2 eV either way. Silica's is 9.9 eV against a measured 8.9 (Afanas'ev and Stesmans, 2000), and MgO's barriers on GaN are 2.3 eV for holes and 0.1 for electrons, against a measured 1.2 and 2.8 (Supardan and colleagues, 2019)."], "quench_ps": 13.8, "partly_crystallised": false, "strongest_bragg_peak_of_the_cations": 0.457, "barriers_ev": {"electrons": 0.403, "holes": 1.911}, "r2scan_gap_at_one_k_point_ev": 2.754, "largest_force_left_ev_angstrom": 0.603, "structure_from_learned_potential": {"lattice_angstrom": [[9.228, 5.328, 0.0], [-9.228, 5.328, 0.0], [0.0, 0.0, 45.476]], "sites_fractional": [["Si", 0.9991, 0.5042, 0.6027], ["Si", 0.1695, 0.8349, 0.6018], ["Si", 0.0001, 0.9999, 0.6007], ["Si", 0.1616, 0.3287, 0.6036], ["Si", 0.3342, 0.6656, 0.6031], ["Si", 0.3252, 0.1669, 0.6051], ["Si", 0.4997, 0.5023, 0.6019], ["Si", 0.671, 0.8385, 0.6016], ["Si", 0.5018, 0.0062, 0.603], ["Si", 0.6695, 0.3373, 0.6029], ["Si", 0.8334, 0.6719, 0.604], ["Si", 0.8297, 0.1681, 0.6034], ["C", 0.1688, 0.6678, 0.5891], ["C", 0.3336, 0.004, 0.5897], ["C", 0.1647, 0.1674, 0.588], ["C", 0.3297, 0.4975, 0.5892], ["C", 0.5003, 0.836, 0.5899], ["C", 0.498, 0.3323, 0.5906], ["C", 0.6681, 0.6695, 0.5887], ["C", 0.8351, 0.005, 0.5881], ["C", 0.6666, 0.1702, 0.5883], ["C", 0.8329, 0.5054, 0.5891], ["C", 0.0005, 0.8324, 0.5888], ["C", 0.9983, 0.3353, 0.5901], ["Si", 0.1671, 0.6666, 0.5474], ["Si", 0.3335, 0.0013, 0.5477], ["Si", 0.1667, 0.1671, 0.5471], ["Si", 0.3321, 0.4991, 0.5475], ["Si", 0.4999, 0.8338, 0.5477], ["Si", 0.4992, 0.3324, 0.548], ["Si", 0.6673, 0.667, 0.5472], ["Si", 0.8337, 0.0014, 0.547], ["Si", 0.6667, 0.1674, 0.5472], ["Si", 0.833, 0.5012, 0.5475], ["Si", 0.9997, 0.8325, 0.5471], ["Si", 0.9996, 0.3334, 0.5478], ["C", 0.1667, 0.5, 0.5335], ["C", 0.3333, 0.8333, 0.5335], ["C", 0.1667, 1.0, 0.5335], ["C", 0.3333, 0.3333, 0.5335], ["C", 0.5, 0.6667, 0.5335], ["C", 0.5, 0.1667, 0.5335], ["C", 0.6667, 0.5, 0.5335], ["C", 0.8333, 0.8333, 0.5335], ["C", 0.6667, 1.0, 0.5335], ["C", 0.8333, 0.3333, 0.5335], ["C", 0.0, 0.6667, 0.5335], ["C", 0.0, 0.1667, 0.5335], ["Si", 0.1667, 0.5, 0.4919], ["Si", 0.3333, 0.8333, 0.4919], ["Si", 0.1667, 1.0, 0.4919], ["Si", 0.3333, 0.3333, 0.4919], ["Si", 0.5, 0.6667, 0.4919], ["Si", 0.5, 0.1667, 0.4919], ["Si", 0.6667, 0.5, 0.4919], ["Si", 0.8333, 0.8333, 0.4919], ["Si", 0.6667, 1.0, 0.4919], ["Si", 0.8333, 0.3333, 0.4919], ["Si", 0.0, 0.6667, 0.4919], ["Si", 0.0, 0.1667, 0.4919], ["C", 0.1667, 0.6667, 0.478], ["C", 0.3333, 0.0, 0.478], ["C", 0.1667, 0.1667, 0.478], ["C", 0.3333, 0.5, 0.478], ["C", 0.5, 0.8333, 0.478], ["C", 0.5, 0.3333, 0.478], ["C", 0.6667, 0.6667, 0.478], ["C", 0.8333, 0.0, 0.478], ["C", 0.6667, 0.1667, 0.478], ["C", 0.8333, 0.5, 0.478], ["C", 0.0, 0.8333, 0.478], ["C", 0.0, 0.3333, 0.478], ["Si", 0.1667, 0.6667, 0.4365], ["Si", 0.3333, 0.0, 0.4365], ["Si", 0.1667, 0.1667, 0.4365], ["Si", 0.3333, 0.5, 0.4365], ["Si", 0.5, 0.8333, 0.4365], ["Si", 0.5, 0.3333, 0.4365], ["Si", 0.6667, 0.6667, 0.4365], ["Si", 0.8333, 0.0, 0.4365], ["Si", 0.6667, 0.1667, 0.4365], ["Si", 0.8333, 0.5, 0.4365], ["Si", 0.0, 0.8333, 0.4365], ["Si", 0.0, 0.3333, 0.4365], ["C", 1.0, 0.5, 0.4228], ["C", 0.1667, 0.8333, 0.4228], ["C", 0.0, 0.0, 0.4228], ["C", 0.1667, 0.3333, 0.4228], ["C", 0.3333, 0.6667, 0.4228], ["C", 0.3333, 0.1667, 0.4228], ["C", 0.5, 0.5, 0.4228], ["C", 0.6667, 0.8333, 0.4228], ["C", 0.5, 1.0, 0.4228], ["C", 0.6667, 0.3333, 0.4228], ["C", 0.8333, 0.6667, 0.4228], ["C", 0.8333, 0.1667, 0.4228], ["Si", 1.0, 0.5, 0.3811], ["Si", 0.1667, 0.8333, 0.3811], ["Si", 0.0, 0.0, 0.3811], ["Si", 0.1667, 0.3333, 0.3811], ["Si", 0.3333, 0.6667, 0.3811], ["Si", 0.3333, 0.1667, 0.3811], ["Si", 0.5, 0.5, 0.3811], ["Si", 0.6667, 0.8333, 0.3811], ["Si", 0.5, 1.0, 0.3811], ["Si", 0.6667, 0.3333, 0.3811], ["Si", 0.8333, 0.6667, 0.3811], ["Si", 0.8333, 0.1667, 0.3811], ["C", 0.1667, 0.6667, 0.3673], ["C", 0.3333, 0.0, 0.3673], ["C", 0.1667, 0.1667, 0.3673], ["C", 0.3333, 0.5, 0.3673], ["C", 0.5, 0.8333, 0.3673], ["C", 0.5, 0.3333, 0.3673], ["C", 0.6667, 0.6667, 0.3673], ["C", 0.8333, 0.0, 0.3673], ["C", 0.6667, 0.1667, 0.3673], ["C", 0.8333, 0.5, 0.3673], ["C", 0.0, 0.8333, 0.3673], ["C", 0.0, 0.3333, 0.3673], ["H", 0.1667, 0.6667, 0.3437], ["H", 0.3333, 0.0, 0.3437], ["H", 0.1667, 0.1667, 0.3437], ["H", 0.3333, 0.5, 0.3437], ["H", 0.5, 0.8333, 0.3437], ["H", 0.5, 0.3333, 0.3437], ["H", 0.6667, 0.6667, 0.3437], ["H", 0.8333, 0.0, 0.3437], ["H", 0.6667, 0.1667, 0.3437], ["H", 0.8333, 0.5, 0.3437], ["H", 0.0, 0.8333, 0.3437], ["H", 0.0, 0.3333, 0.3437], ["Si", 0.0078, 0.5037, 0.0009], ["Si", 0.1643, 0.8339, 0.9988], ["Si", 0.0021, 0.0036, 0.0003], ["Si", 0.1664, 0.3331, 0.0012], ["Si", 0.3361, 0.6722, 0.0016], ["Si", 0.3357, 0.1726, 0.9993], ["Si", 0.5048, 0.5051, 0.9994], ["Si", 0.6646, 0.8351, 0.0003], ["Si", 0.5027, 0.0024, 0.0009], ["Si", 0.67, 0.3356, 0.9996], ["Si", 0.8347, 0.6713, 0.999], ["Si", 0.833, 0.1732, 0.9985], ["C", 0.1697, 0.6722, 0.0148], ["C", 0.3331, 0.0026, 0.0123], ["C", 0.1683, 0.1677, 0.0147], ["C", 0.3354, 0.5024, 0.0132], ["C", 0.5016, 0.8365, 0.0152], ["C", 0.503, 0.3372, 0.0131], ["C", 0.6692, 0.6703, 0.0139], ["C", 0.8339, 0.0042, 0.0123], ["C", 0.6677, 0.1697, 0.0143], ["C", 0.8372, 0.5043, 0.0126], ["C", 0.0002, 0.836, 0.0134], ["C", 0.0003, 0.3341, 0.0142], ["Si", 0.1672, 0.668, 0.0557], ["Si", 0.3329, 0.0003, 0.0547], ["Si", 0.1669, 0.1664, 0.0556], ["Si", 0.3338, 0.5003, 0.0552], ["Si", 0.5004, 0.8339, 0.0559], ["Si", 0.5005, 0.3339, 0.055], ["Si", 0.6672, 0.6672, 0.0553], ["Si", 0.8334, 0.001, 0.0547], ["Si", 0.6671, 0.1673, 0.0554], ["Si", 0.8339, 0.5009, 0.0548], ["Si", 1.0, 0.8336, 0.0551], ["Si", 0.9996, 0.333, 0.0554], ["C", 0.1667, 0.5, 0.0691], ["C", 0.3333, 0.8333, 0.0691], ["C", 0.1667, 1.0, 0.0691], ["C", 0.3333, 0.3333, 0.0691], ["C", 0.5, 0.6667, 0.0691], ["C", 0.5, 0.1667, 0.0691], ["C", 0.6667, 0.5, 0.0691], ["C", 0.8333, 0.8333, 0.0691], ["C", 0.6667, 1.0, 0.0691], ["C", 0.8333, 0.3333, 0.0691], ["C", 0.0, 0.6667, 0.0691], ["C", 0.0, 0.1667, 0.0691], ["Si", 0.1667, 0.5, 0.1107], ["Si", 0.3333, 0.8333, 0.1107], ["Si", 0.1667, 1.0, 0.1107], ["Si", 0.3333, 0.3333, 0.1107], ["Si", 0.5, 0.6667, 0.1107], ["Si", 0.5, 0.1667, 0.1107], ["Si", 0.6667, 0.5, 0.1107], ["Si", 0.8333, 0.8333, 0.1107], ["Si", 0.6667, 1.0, 0.1107], ["Si", 0.8333, 0.3333, 0.1107], ["Si", 0.0, 0.6667, 0.1107], ["Si", 0.0, 0.1667, 0.1107], ["C", 0.1667, 0.6667, 0.1246], ["C", 0.3333, 0.0, 0.1246], ["C", 0.1667, 0.1667, 0.1246], ["C", 0.3333, 0.5, 0.1246], ["C", 0.5, 0.8333, 0.1246], ["C", 0.5, 0.3333, 0.1246], ["C", 0.6667, 0.6667, 0.1246], ["C", 0.8333, 0.0, 0.1246], ["C", 0.6667, 0.1667, 0.1246], ["C", 0.8333, 0.5, 0.1246], ["C", 0.0, 0.8333, 0.1246], ["C", 0.0, 0.3333, 0.1246], ["Si", 0.1667, 0.6667, 0.1661], ["Si", 0.3333, 0.0, 0.1661], ["Si", 0.1667, 0.1667, 0.1661], ["Si", 0.3333, 0.5, 0.1661], ["Si", 0.5, 0.8333, 0.1661], ["Si", 0.5, 0.3333, 0.1661], ["Si", 0.6667, 0.6667, 0.1661], ["Si", 0.8333, 0.0, 0.1661], ["Si", 0.6667, 0.1667, 0.1661], ["Si", 0.8333, 0.5, 0.1661], ["Si", 0.0, 0.8333, 0.1661], ["Si", 0.0, 0.3333, 0.1661], ["C", 1.0, 0.5, 0.1798], ["C", 0.1667, 0.8333, 0.1798], ["C", 0.0, 0.0, 0.1798], ["C", 0.1667, 0.3333, 0.1798], ["C", 0.3333, 0.6667, 0.1798], ["C", 0.3333, 0.1667, 0.1798], ["C", 0.5, 0.5, 0.1798], ["C", 0.6667, 0.8333, 0.1798], ["C", 0.5, 1.0, 0.1798], ["C", 0.6667, 0.3333, 0.1798], ["C", 0.8333, 0.6667, 0.1798], ["C", 0.8333, 0.1667, 0.1798], ["Si", 1.0, 0.5, 0.2215], ["Si", 0.1667, 0.8333, 0.2215], ["Si", 0.0, 0.0, 0.2215], ["Si", 0.1667, 0.3333, 0.2215], ["Si", 0.3333, 0.6667, 0.2215], ["Si", 0.3333, 0.1667, 0.2215], ["Si", 0.5, 0.5, 0.2215], ["Si", 0.6667, 0.8333, 0.2215], ["Si", 0.5, 1.0, 0.2215], ["Si", 0.6667, 0.3333, 0.2215], ["Si", 0.8333, 0.6667, 0.2215], ["Si", 0.8333, 0.1667, 0.2215], ["C", 0.1667, 0.6667, 0.2353], ["C", 0.3333, 0.0, 0.2353], ["C", 0.1667, 0.1667, 0.2353], ["C", 0.3333, 0.5, 0.2353], ["C", 0.5, 0.8333, 0.2353], ["C", 0.5, 0.3333, 0.2353], ["C", 0.6667, 0.6667, 0.2353], ["C", 0.8333, 0.0, 0.2353], ["C", 0.6667, 0.1667, 0.2353], ["C", 0.8333, 0.5, 0.2353], ["C", 0.0, 0.8333, 0.2353], ["C", 0.0, 0.3333, 0.2353], ["H", 0.1667, 0.6667, 0.2589], ["H", 0.3333, 0.0, 0.2589], ["H", 0.1667, 0.1667, 0.2589], ["H", 0.3333, 0.5, 0.2589], ["H", 0.5, 0.8333, 0.2589], ["H", 0.5, 0.3333, 0.2589], ["H", 0.6667, 0.6667, 0.2589], ["H", 0.8333, 0.0, 0.2589], ["H", 0.6667, 0.1667, 0.2589], ["H", 0.8333, 0.5, 0.2589], ["H", 0.0, 0.8333, 0.2589], ["H", 0.0, 0.3333, 0.2589], ["Ta", 0.6791, 0.7124, 0.7439], ["O", 0.9997, 0.9877, 0.6366], ["O", 0.2043, 0.8891, 0.8481], ["O", 0.1808, 0.8342, 0.6381], ["O", 0.3412, 0.8234, 0.9192], ["Ta", 0.2581, 0.6235, 0.7782], ["O", 0.6821, 0.7736, 0.8296], ["O", 0.1434, 0.8156, 0.9628], ["O", 0.5294, 0.4401, 0.838], ["O", 0.8601, 0.388, 0.9091], ["O", 0.5255, 0.521, 0.9637], ["O", 0.9401, 0.7575, 0.8872], ["O", 0.6944, 0.5033, 0.6882], ["O", 0.6795, 0.5365, 0.9063], ["Ta", 0.2489, 0.4323, 0.8816], ["O", 0.8703, 0.6578, 0.8282], ["O", 0.1633, 0.9992, 0.6876], ["O", 0.452, 0.1605, 0.8582], ["O", 0.9628, 0.0204, 0.8239], ["O", 0.7371, 0.4268, 0.8598], ["O", 0.6758, 0.3281, 0.7992], ["Ta", 0.797, 0.8245, 0.6694], ["O", 0.6931, 0.3469, 0.639], ["O", 0.3388, 0.6877, 0.9656], ["O", 0.4008, 0.6201, 0.8625], ["O", 0.1612, 0.3125, 0.9658], ["Ta", 0.8516, 0.5034, 0.668], ["Ta", 0.8986, 0.563, 0.8836], ["Ta", 0.5679, 0.1787, 0.7682], ["O", 0.8166, 0.8709, 0.7698], ["Ta", 0.9911, 0.8263, 0.9281], ["O", 0.5019, 0.5189, 0.6372], ["O", 0.5138, 0.9981, 0.9652], ["O", 0.5232, 0.2045, 0.6851], ["O", 0.1456, 0.0046, 0.9172], ["Nb", 0.8807, 0.8557, 0.8073], ["O", 0.1444, 0.3619, 0.8507], ["Nb", 0.4212, 0.5828, 0.668], ["O", 0.0131, 0.6518, 0.922], ["Nb", 0.5235, 0.8753, 0.934], ["O", 0.5176, 0.5308, 0.7312], ["O", 0.5151, 0.0279, 0.6389], ["Ta", 0.1825, 0.8416, 0.6786], ["O", 0.9135, 0.0111, 0.6815], ["Ta", 0.6528, 0.6547, 0.9337], ["O", 0.3299, 0.1873, 0.9632], ["Ta", 0.1784, 0.6482, 0.9378], ["Ta", 0.3958, 0.9946, 0.8357], ["O", 0.3186, 0.768, 0.7515], ["O", 0.8318, 0.6856, 0.9627], ["O", 0.2946, 0.5527, 0.6997], ["O", 0.1454, 0.3001, 0.6399], ["Ta", 0.0901, 0.7223, 0.8215], ["Ta", 0.5422, 0.3443, 0.878], ["O", 0.6362, 0.3355, 0.741], ["Ta", 0.1704, 0.1716, 0.9401], ["O", 0.1215, 0.2437, 0.7013], ["O", 0.5903, 0.7326, 0.6824], ["Ta", 0.7226, 0.2414, 0.932], ["Ta", 0.2779, 0.3884, 0.7228], ["O", 0.4254, 0.6364, 0.797], ["O", 0.4227, 0.0762, 0.7989], ["O", 0.3958, 0.3769, 0.8908], ["O", 0.8209, 0.836, 0.923], ["O", 0.6987, 0.8508, 0.6368], ["O", 0.3029, 0.7718, 0.815], ["O", 0.8071, 0.1624, 0.6392], ["O", 0.6778, 0.3317, 0.9639], ["O", 0.8244, 0.1898, 0.9629], ["O", 0.5694, 0.2452, 0.9102], ["O", 0.6453, 0.0643, 0.7602], ["O", 0.4234, 0.0533, 0.7399], ["O", 0.0428, 0.5126, 0.9661], ["O", 0.1837, 0.5297, 0.9094], ["O", 0.5731, 0.806, 0.7399], ["O", 0.0164, 0.0099, 0.9636], ["O", 0.8021, 0.7636, 0.7111], ["O", 0.9893, 0.5174, 0.6382], ["Ta", 0.4976, 0.7445, 0.8325], ["O", 0.6428, 0.8231, 0.9646], ["O", 0.0579, 0.8414, 0.7966], ["Ta", 0.5287, 0.3503, 0.7087], ["O", 0.3889, 0.3901, 0.6843], ["O", 0.351, 0.2651, 0.7335], ["O", 0.3394, 0.6561, 0.6394], ["Ta", 0.6621, 0.1579, 0.6665], ["Ta", 0.4913, 0.9259, 0.7284], ["O", 0.1393, 0.26, 0.9086], ["O", 0.0431, 0.5953, 0.8577], ["O", 0.0723, 0.5776, 0.793], ["Ta", 0.1241, 0.1423, 0.6658], ["O", 0.6564, 0.0448, 0.9155], ["O", 0.0109, 0.6716, 0.6886], ["O", 0.6306, 0.0271, 0.6972], ["O", 0.5273, 0.7087, 0.9164], ["O", 0.5312, 0.9329, 0.8452], ["Ta", 0.6878, 0.4961, 0.8141], ["O", 0.289, 0.1585, 0.6404], ["O", 0.6832, 0.5947, 0.7806], ["O", 0.8362, 0.6842, 0.6417], ["O", 0.8233, 0.3366, 0.6858], ["O", 0.3439, 0.8528, 0.696], ["O", 0.2166, 0.4535, 0.7569]]}, "structure_after_r2scan": {"lattice_angstrom": [[9.228, 5.328, 0.0], [-9.228, 5.328, 0.0], [0.0, 0.0, 45.476]], "sites_fractional": [["Si", 0.9984, 0.5017, 0.6027], ["Si", 0.1684, 0.8342, 0.6019], ["Si", 0.0029, 0.0076, 0.6022], ["Si", 0.1695, 0.3351, 0.6033], ["Si", 0.3324, 0.6657, 0.6021], ["Si", 0.3318, 0.168, 0.6028], ["Si", 0.5005, 0.502, 0.6021], ["Si", 0.6703, 0.8315, 0.6035], ["Si", 0.501, 0.0036, 0.6028], ["Si", 0.6688, 0.3349, 0.6023], ["Si", 0.8311, 0.6666, 0.6032], ["Si", 0.8283, 0.165, 0.6042], ["C", 0.1664, 0.6669, 0.5888], ["C", 0.3336, 0.0013, 0.5891], ["C", 0.1683, 0.1702, 0.5878], ["C", 0.3331, 0.5006, 0.5883], ["C", 0.5016, 0.8348, 0.5904], ["C", 0.5008, 0.3339, 0.5896], ["C", 0.6675, 0.6664, 0.5883], ["C", 0.8333, 0.0017, 0.5895], ["C", 0.6665, 0.1681, 0.5884], ["C", 0.8334, 0.5024, 0.5886], ["C", 0.9999, 0.8354, 0.5904], ["C", 0.9994, 0.3331, 0.5909], ["Si", 0.1665, 0.6664, 0.5472], ["Si", 0.3335, 0.0004, 0.5474], ["Si", 0.1671, 0.1677, 0.547], ["Si", 0.333, 0.4996, 0.5471], ["Si", 0.5006, 0.8336, 0.5479], ["Si", 0.5001, 0.3332, 0.5476], ["Si", 0.667, 0.6664, 0.5472], ["Si", 0.8332, 0.0006, 0.5477], ["Si", 0.6667, 0.1668, 0.5473], ["Si", 0.833, 0.5005, 0.5473], ["Si", 0.9996, 0.8336, 0.5477], ["Si", 0.9997, 0.3328, 0.5481], ["C", 0.1667, 0.5, 0.5335], ["C", 0.3333, 0.8333, 0.5335], ["C", 0.1667, 1.0, 0.5335], ["C", 0.3333, 0.3333, 0.5335], ["C", 0.5, 0.6667, 0.5335], ["C", 0.5, 0.1667, 0.5335], ["C", 0.6667, 0.5, 0.5335], ["C", 0.8333, 0.8333, 0.5335], ["C", 0.6667, 1.0, 0.5335], ["C", 0.8333, 0.3333, 0.5335], ["C", 0.0, 0.6667, 0.5335], ["C", 0.0, 0.1667, 0.5335], ["Si", 0.1667, 0.5, 0.4919], ["Si", 0.3333, 0.8333, 0.4919], ["Si", 0.1667, 1.0, 0.4919], ["Si", 0.3333, 0.3333, 0.4919], ["Si", 0.5, 0.6667, 0.4919], ["Si", 0.5, 0.1667, 0.4919], ["Si", 0.6667, 0.5, 0.4919], ["Si", 0.8333, 0.8333, 0.4919], ["Si", 0.6667, 1.0, 0.4919], ["Si", 0.8333, 0.3333, 0.4919], ["Si", 0.0, 0.6667, 0.4919], ["Si", 0.0, 0.1667, 0.4919], ["C", 0.1667, 0.6667, 0.478], ["C", 0.3333, 0.0, 0.478], ["C", 0.1667, 0.1667, 0.478], ["C", 0.3333, 0.5, 0.478], ["C", 0.5, 0.8333, 0.478], ["C", 0.5, 0.3333, 0.478], ["C", 0.6667, 0.6667, 0.478], ["C", 0.8333, 0.0, 0.478], ["C", 0.6667, 0.1667, 0.478], ["C", 0.8333, 0.5, 0.478], ["C", 0.0, 0.8333, 0.478], ["C", 0.0, 0.3333, 0.478], ["Si", 0.1667, 0.6667, 0.4365], ["Si", 0.3333, 0.0, 0.4365], ["Si", 0.1667, 0.1667, 0.4365], ["Si", 0.3333, 0.5, 0.4365], ["Si", 0.5, 0.8333, 0.4365], ["Si", 0.5, 0.3333, 0.4365], ["Si", 0.6667, 0.6667, 0.4365], ["Si", 0.8333, 0.0, 0.4365], ["Si", 0.6667, 0.1667, 0.4365], ["Si", 0.8333, 0.5, 0.4365], ["Si", 0.0, 0.8333, 0.4365], ["Si", 0.0, 0.3333, 0.4365], ["C", 1.0, 0.5, 0.4228], ["C", 0.1667, 0.8333, 0.4228], ["C", 0.0, 0.0, 0.4228], ["C", 0.1667, 0.3333, 0.4228], ["C", 0.3333, 0.6667, 0.4228], ["C", 0.3333, 0.1667, 0.4228], ["C", 0.5, 0.5, 0.4228], ["C", 0.6667, 0.8333, 0.4228], ["C", 0.5, 1.0, 0.4228], ["C", 0.6667, 0.3333, 0.4228], ["C", 0.8333, 0.6667, 0.4228], ["C", 0.8333, 0.1667, 0.4228], ["Si", 1.0, 0.5, 0.3811], ["Si", 0.1667, 0.8333, 0.3811], ["Si", 0.0, 0.0, 0.3811], ["Si", 0.1667, 0.3333, 0.3811], ["Si", 0.3333, 0.6667, 0.3811], ["Si", 0.3333, 0.1667, 0.3811], ["Si", 0.5, 0.5, 0.3811], ["Si", 0.6667, 0.8333, 0.3811], ["Si", 0.5, 1.0, 0.3811], ["Si", 0.6667, 0.3333, 0.3811], ["Si", 0.8333, 0.6667, 0.3811], ["Si", 0.8333, 0.1667, 0.3811], ["C", 0.1667, 0.6667, 0.3673], ["C", 0.3333, 0.0, 0.3673], ["C", 0.1667, 0.1667, 0.3673], ["C", 0.3333, 0.5, 0.3673], ["C", 0.5, 0.8333, 0.3673], ["C", 0.5, 0.3333, 0.3673], ["C", 0.6667, 0.6667, 0.3673], ["C", 0.8333, 0.0, 0.3673], ["C", 0.6667, 0.1667, 0.3673], ["C", 0.8333, 0.5, 0.3673], ["C", 0.0, 0.8333, 0.3673], ["C", 0.0, 0.3333, 0.3673], ["H", 0.1667, 0.6667, 0.3437], ["H", 0.3333, 0.0, 0.3437], ["H", 0.1667, 0.1667, 0.3437], ["H", 0.3333, 0.5, 0.3437], ["H", 0.5, 0.8333, 0.3437], ["H", 0.5, 0.3333, 0.3437], ["H", 0.6667, 0.6667, 0.3437], ["H", 0.8333, 0.0, 0.3437], ["H", 0.6667, 0.1667, 0.3437], ["H", 0.8333, 0.5, 0.3437], ["H", 0.0, 0.8333, 0.3437], ["H", 0.0, 0.3333, 0.3437], ["Si", 0.0054, 0.4998, 0.0009], ["Si", 0.162, 0.8299, 0.9985], ["Si", 0.0027, 0.0012, 0.9994], ["Si", 0.1665, 0.3295, 0.0], ["Si", 0.334, 0.6695, 0.0013], ["Si", 0.3342, 0.1689, 0.9988], ["Si", 0.5024, 0.5016, 0.9999], ["Si", 0.6625, 0.8315, 0.0], ["Si", 0.5019, 0.0009, 0.0006], ["Si", 0.6675, 0.3324, 0.0003], ["Si", 0.8324, 0.6678, 0.9992], ["Si", 0.8322, 0.1694, 0.9991], ["C", 0.1677, 0.6689, 0.0145], ["C", 0.3317, 0.9992, 0.0118], ["C", 0.1674, 0.1652, 0.0142], ["C", 0.3335, 0.5001, 0.0128], ["C", 0.5, 0.8343, 0.0147], ["C", 0.5009, 0.3341, 0.0132], ["C", 0.6674, 0.6676, 0.0139], ["C", 0.8334, 0.0006, 0.0117], ["C", 0.6667, 0.167, 0.0145], ["C", 0.8357, 0.5015, 0.0126], ["C", 0.9989, 0.8334, 0.0131], ["C", 0.0006, 0.3313, 0.0138], ["Si", 0.1669, 0.6675, 0.0556], ["Si", 0.3325, 0.9996, 0.0546], ["Si", 0.1667, 0.166, 0.0553], ["Si", 0.3332, 0.4998, 0.055], ["Si", 0.5, 0.8335, 0.0557], ["Si", 0.4999, 0.3332, 0.055], ["Si", 0.667, 0.6669, 0.0553], ["Si", 0.8335, 0.0002, 0.0546], ["Si", 0.6668, 0.1667, 0.0555], ["Si", 0.8338, 0.5005, 0.0549], ["Si", 0.9998, 0.8333, 0.0549], ["Si", 0.9999, 0.3325, 0.0553], ["C", 0.1667, 0.5, 0.0691], ["C", 0.3333, 0.8333, 0.0691], ["C", 0.1667, 1.0, 0.0691], ["C", 0.3333, 0.3333, 0.0691], ["C", 0.5, 0.6667, 0.0691], ["C", 0.5, 0.1667, 0.0691], ["C", 0.6667, 0.5, 0.0691], ["C", 0.8333, 0.8333, 0.0691], ["C", 0.6667, 1.0, 0.0691], ["C", 0.8333, 0.3333, 0.0691], ["C", 0.0, 0.6667, 0.0691], ["C", 0.0, 0.1667, 0.0691], ["Si", 0.1667, 0.5, 0.1107], ["Si", 0.3333, 0.8333, 0.1107], ["Si", 0.1667, 1.0, 0.1107], ["Si", 0.3333, 0.3333, 0.1107], ["Si", 0.5, 0.6667, 0.1107], ["Si", 0.5, 0.1667, 0.1107], ["Si", 0.6667, 0.5, 0.1107], ["Si", 0.8333, 0.8333, 0.1107], ["Si", 0.6667, 1.0, 0.1107], ["Si", 0.8333, 0.3333, 0.1107], ["Si", 0.0, 0.6667, 0.1107], ["Si", 0.0, 0.1667, 0.1107], ["C", 0.1667, 0.6667, 0.1246], ["C", 0.3333, 0.0, 0.1246], ["C", 0.1667, 0.1667, 0.1246], ["C", 0.3333, 0.5, 0.1246], ["C", 0.5, 0.8333, 0.1246], ["C", 0.5, 0.3333, 0.1246], ["C", 0.6667, 0.6667, 0.1246], ["C", 0.8333, 0.0, 0.1246], ["C", 0.6667, 0.1667, 0.1246], ["C", 0.8333, 0.5, 0.1246], ["C", 0.0, 0.8333, 0.1246], ["C", 0.0, 0.3333, 0.1246], ["Si", 0.1667, 0.6667, 0.1661], ["Si", 0.3333, 0.0, 0.1661], ["Si", 0.1667, 0.1667, 0.1661], ["Si", 0.3333, 0.5, 0.1661], ["Si", 0.5, 0.8333, 0.1661], ["Si", 0.5, 0.3333, 0.1661], ["Si", 0.6667, 0.6667, 0.1661], ["Si", 0.8333, 0.0, 0.1661], ["Si", 0.6667, 0.1667, 0.1661], ["Si", 0.8333, 0.5, 0.1661], ["Si", 0.0, 0.8333, 0.1661], ["Si", 0.0, 0.3333, 0.1661], ["C", 1.0, 0.5, 0.1798], ["C", 0.1667, 0.8333, 0.1798], ["C", 0.0, 0.0, 0.1798], ["C", 0.1667, 0.3333, 0.1798], ["C", 0.3333, 0.6667, 0.1798], ["C", 0.3333, 0.1667, 0.1798], ["C", 0.5, 0.5, 0.1798], ["C", 0.6667, 0.8333, 0.1798], ["C", 0.5, 1.0, 0.1798], ["C", 0.6667, 0.3333, 0.1798], ["C", 0.8333, 0.6667, 0.1798], ["C", 0.8333, 0.1667, 0.1798], ["Si", 1.0, 0.5, 0.2215], ["Si", 0.1667, 0.8333, 0.2215], ["Si", 0.0, 0.0, 0.2215], ["Si", 0.1667, 0.3333, 0.2215], ["Si", 0.3333, 0.6667, 0.2215], ["Si", 0.3333, 0.1667, 0.2215], ["Si", 0.5, 0.5, 0.2215], ["Si", 0.6667, 0.8333, 0.2215], ["Si", 0.5, 1.0, 0.2215], ["Si", 0.6667, 0.3333, 0.2215], ["Si", 0.8333, 0.6667, 0.2215], ["Si", 0.8333, 0.1667, 0.2215], ["C", 0.1667, 0.6667, 0.2353], ["C", 0.3333, 0.0, 0.2353], ["C", 0.1667, 0.1667, 0.2353], ["C", 0.3333, 0.5, 0.2353], ["C", 0.5, 0.8333, 0.2353], ["C", 0.5, 0.3333, 0.2353], ["C", 0.6667, 0.6667, 0.2353], ["C", 0.8333, 0.0, 0.2353], ["C", 0.6667, 0.1667, 0.2353], ["C", 0.8333, 0.5, 0.2353], ["C", 0.0, 0.8333, 0.2353], ["C", 0.0, 0.3333, 0.2353], ["H", 0.1667, 0.6667, 0.2589], ["H", 0.3333, 0.0, 0.2589], ["H", 0.1667, 0.1667, 0.2589], ["H", 0.3333, 0.5, 0.2589], ["H", 0.5, 0.8333, 0.2589], ["H", 0.5, 0.3333, 0.2589], ["H", 0.6667, 0.6667, 0.2589], ["H", 0.8333, 0.0, 0.2589], ["H", 0.6667, 0.1667, 0.2589], ["H", 0.8333, 0.5, 0.2589], ["H", 0.0, 0.8333, 0.2589], ["H", 0.0, 0.3333, 0.2589], ["Ta", 0.6306, 0.6727, 0.7517], ["O", 0.0232, 0.0395, 0.6379], ["O", 0.1796, 0.8502, 0.8491], ["O", 0.1762, 0.8301, 0.6383], ["O", 0.3325, 0.8133, 0.9182], ["Ta", 0.2346, 0.5964, 0.779], ["O", 0.6435, 0.717, 0.8347], ["O", 0.1368, 0.8057, 0.9622], ["O", 0.4789, 0.3902, 0.8434], ["O", 0.8376, 0.3734, 0.9108], ["O", 0.5187, 0.5147, 0.9639], ["O", 0.9147, 0.7359, 0.8873], ["O", 0.679, 0.5033, 0.6863], ["O", 0.648, 0.5134, 0.9066], ["Ta", 0.2021, 0.3852, 0.8843], ["O", 0.8352, 0.6147, 0.8319], ["O", 0.1766, 0.0037, 0.6863], ["O", 0.4275, 0.1232, 0.862], ["O", 0.9241, 0.9751, 0.8306], ["O", 0.6966, 0.3901, 0.863], ["O", 0.6353, 0.2926, 0.8022], ["Ta", 0.7344, 0.7369, 0.6728], ["O", 0.6875, 0.3385, 0.6387], ["O", 0.3344, 0.686, 0.9649], ["O", 0.3665, 0.5624, 0.8641], ["O", 0.1667, 0.307, 0.9644], ["Ta", 0.8416, 0.4918, 0.667], ["Ta", 0.8655, 0.541, 0.8851], ["Ta", 0.5387, 0.1471, 0.7697], ["O", 0.7656, 0.8315, 0.7776], ["Ta", 0.9838, 0.8188, 0.9286], ["O", 0.4974, 0.5123, 0.6377], ["O", 0.5176, 0.0011, 0.9646], ["O", 0.5188, 0.201, 0.6857], ["O", 0.1362, 0.9931, 0.9153], ["Nb", 0.8435, 0.8127, 0.8133], ["O", 0.1013, 0.3247, 0.8527], ["Nb", 0.3718, 0.5436, 0.665], ["O", 0.0054, 0.6446, 0.9206], ["Nb", 0.513, 0.8642, 0.9343], ["O", 0.473, 0.4962, 0.7321], ["O", 0.5089, 0.0224, 0.6389], ["Ta", 0.169, 0.8309, 0.6787], ["O", 0.8721, 0.9066, 0.6831], ["Ta", 0.643, 0.6468, 0.9342], ["O", 0.3282, 0.1773, 0.9628], ["Ta", 0.1686, 0.6393, 0.9374], ["Ta", 0.3739, 0.9578, 0.8397], ["O", 0.2915, 0.7407, 0.7528], ["O", 0.8259, 0.6783, 0.9626], ["O", 0.2522, 0.5057, 0.6984], ["O", 0.1868, 0.336, 0.64], ["Ta", 0.0588, 0.6806, 0.8236], ["Ta", 0.5044, 0.3058, 0.8833], ["O", 0.6072, 0.3097, 0.7428], ["Ta", 0.1746, 0.1686, 0.9375], ["O", 0.0968, 0.2113, 0.6999], ["O", 0.5344, 0.6863, 0.6835], ["Ta", 0.7103, 0.222, 0.9345], ["Ta", 0.247, 0.3555, 0.7238], ["O", 0.411, 0.6147, 0.7962], ["O", 0.4043, 0.0281, 0.8017], ["O", 0.3367, 0.3075, 0.9002], ["O", 0.8124, 0.8254, 0.9229], ["O", 0.6872, 0.8175, 0.6384], ["O", 0.2717, 0.7209, 0.8181], ["O", 0.8006, 0.1541, 0.6401], ["O", 0.6722, 0.3246, 0.9645], ["O", 0.8231, 0.1826, 0.9632], ["O", 0.5448, 0.2164, 0.9137], ["O", 0.6276, 0.047, 0.7597], ["O", 0.3945, 0.0223, 0.742], ["O", 0.0371, 0.5052, 0.9657], ["O", 0.1681, 0.5146, 0.9093], ["O", 0.5402, 0.7799, 0.7407], ["O", 0.0219, 0.0047, 0.9625], ["O", 0.7476, 0.705, 0.7214], ["O", 0.9842, 0.5096, 0.6385], ["Ta", 0.461, 0.6959, 0.8355], ["O", 0.6363, 0.8151, 0.9642], ["O", 0.0179, 0.8008, 0.8006], ["Ta", 0.5137, 0.3391, 0.7101], ["O", 0.3577, 0.3496, 0.6829], ["O", 0.3282, 0.2332, 0.7316], ["O", 0.3232, 0.6496, 0.6383], ["Ta", 0.6527, 0.1464, 0.667], ["Ta", 0.47, 0.9022, 0.7282], ["O", 0.0783, 0.2245, 0.9106], ["O", 0.0057, 0.556, 0.859], ["O", 0.0458, 0.5497, 0.793], ["Ta", 0.1688, 0.1619, 0.6647], ["O", 0.6491, 0.03, 0.9153], ["O", 0.992, 0.6643, 0.6881], ["O", 0.6095, 0.0104, 0.6975], ["O", 0.5185, 0.7, 0.9161], ["O", 0.4992, 0.884, 0.8492], ["Ta", 0.644, 0.4526, 0.8202], ["O", 0.316, 0.166, 0.6384], ["O", 0.6366, 0.5463, 0.7858], ["O", 0.8226, 0.6563, 0.6404], ["O", 0.8117, 0.3276, 0.6864], ["O", 0.3227, 0.8261, 0.6963], ["O", 0.1896, 0.4225, 0.7578]]}, "definitions": "The barrier for holes is the channel's valence edge less the insulator's, and that for electrons is the insulator's conduction edge less the channel's. By our own rule, the glass's valence edge passes over one filled level for every 20 anions, which in oxides usually puts it 0.2 to 0.7 eV under the highest, and with nitrogen can put it further. Its conduction edge passes over up to as many empty levels that are spread over fewer than ten atoms.", "run_times": ["r²SCAN and HSE06 on the channel's crystal (8 atoms): 8 s on 16 vCPUs (Intel Xeon).", "melt, quench and vibrations of the glass with PET-MAD, 6 runs (98 atoms): 965 to 2,458 s each on 4 vCPUs (AMD EPYC, Intel Xeon).", "r²SCAN relaxation of the glass in the DFT code, 6 runs (98 atoms): 195 to 579 s each on 16 vCPUs (AMD EPYC, Intel Xeon).", "levels of the glass in the DFT code, once with HSE06 and twice with dielectric-dependent PBE0, 6 runs (98 atoms): 255 to 442 s each on 16 vCPUs (AMD EPYC, Intel Xeon).", "melt and quench of the insulator on the channel with PET-MAD, 10 runs (271 atoms): 1,067 to 1,837 s each on 16 vCPUs (AMD EPYC).", "r²SCAN relaxation of the stack in the DFT code, 10 runs (367 atoms): 214 to 803 s each on 16 vCPUs (AMD EPYC, Intel Xeon)."]}